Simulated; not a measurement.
{"formula": "ZnBeSe2", "space_group": "I-42d", "property": "point defect", "of": {"defect": "Al on Be's site"}, "method": {"name": "r²SCAN supercell at one k-point, searched from several starting structures in PBEsol, corrected for its size, and set against HSE06's band edges", "program": "VASP 6.6.1, with our DFT code for the band edges and the permittivity, and pydefect 0.10.1 for the correction", "known_error": "Twenty donors' levels were 0.15 eV from measured ones on average, but the seven deeper than 0.1 eV were 0.4 off and the worst 1.4; formation energies were 0.5 eV off for Schottky and Frenkel pairs, nearly all in halides, and a like calculation of neutral oxygen vacancies was 0.8 eV off."}, "notes": ["Charges from +1 to −1 were calculated, in a supercell of 48 atoms whose images lie 10.1 Å apart. There, at one mean-value k-point, away from Γ, VASP relaxed eleven defect structures with PBEsol, and then, with r²SCAN, the best at each charge that the defect held. A relaxation stops, often at its first step in the second functional, once it is predicted to gain under 4 meV more in the first or 8 meV in the second, and that gain is counted. One that runs out of steps may have up to 50 meV left. The size correction (after Kumagai and Oba) uses a static permittivity of 8.6 to 8.7 by axis.", "The remaining notes are on the crystal's structure and ground state.", "The gap in r²SCAN is typically 20 to 30% too narrow, by our tests."], "caution": "Some of these results are doubtful; see the notes after them.", "structure": {"cell": {"a": 5.434, "c": 10.711}, "sites": [["Zn", "4a", 0, 0, 0], ["Be", "4b", 0, 0, 0.5], ["Se", "8d", 0.2815, 0.25, 0.125]], "relaxed_in": "r²SCAN", "starting_structure": "a calculated one, made by putting other elements into a structure from the Materials Project or the Crystallography Open Database and relaxing it with the learned potential PET-OMat"}, "values": {"host_band_gap_eV": 3.61, "stable_charges": [1, -1], "transition_levels": [{"charges": "+1/-1", "above_valence_band_eV": 3.1, "below_conduction_band_eV": 0.51}], "formation_energy_with_fermi_level_at_valence_band_top_eV": {"+1": -1.53, "0": 1.92, "-1": 4.66}, "formation_energy_with_fermi_level_in_mid_gap_eV": 0.28, "growth_for_these_energies": {"favours_the_defect": "most", "chemical_potentials_from_elements_at_0_K_eV": {"Al": -0.07, "Be": -0.18}, "in_equilibrium_with": ["the phases into which the crystal would decompose, in its place", "elemental Zn", "solid BeSe from the Materials Project", "solid ZnSe from the Materials Project", "solid ZnAl₂Se₄ from the Materials Project"]}, "capture_of_a_carrier": {"charge_before": -1, "captures": "hole", "zero_phonon_line_eV": 2.74, "relaxation_energy_eV": 1.0, "mean_phonon_energy_meV": 26, "huang_rhys_factor": 38.0, "classical_barrier_to_nonradiative_capture_eV": 0.77, "emission_peak_if_radiative_eV": 1.75, "emission_width_at_300_K_eV": 0.56}}, "ground_state": {"method": "r²SCAN", "program": "our DFT code", "energy_above_hull_meV_per_atom": 10, "magnetic_order": "none"}, "notes_on_the_results": {"notes": ["Aligned by the mean electrostatic potential, HSE06's valence-band top lies 0.34 eV below r²SCAN's, and its conduction-band bottom 0.11 eV above r²SCAN's, whose gap is 3.16 eV with the supercell's settings. Unless it is said below, a deep level stays put while those edges move, so its depth changes by that edge's shift.", "The level (+1/−1) takes more than one electron at once (negative U), and there the charge 0 lies 0.35 eV higher.", "At a charge of +1, it has 4 Se at 2.36 Å, where Be had 4 Se at 2.25 Å. At a charge of −1, it has 4 Se at 2.39 to 2.70 Å and 2 Zn at 2.61 to 2.71 Å, where Be had 4 Se at 2.25 Å, and lies 0.6 Å off the site, and 2 Zn atoms have moved 0.7 to 0.8 Å towards the defect's site.", "These energies put the crystal 10 meV per atom above its competing phases of other formulas, which is within the functional's error, so it is taken as level with them, which narrows the chemical potentials' range or fixes them.", "At a charge of −1 the defect can capture a hole from the valence-band top, which frees 2.74 eV. The atoms then move, by 8.0 amu^½ Å in mass-weighted distance, and give 1.00 eV to phonons, so the emission peaks at 1.75 eV. Of that relaxation, 0.10 eV is the correction for the cell's size, mostly for the ions' polarisation beyond it. The motion and its forces are only those within the cell. By the forces that set off that motion, the phonons' mean energy is 26 meV, and so the Huang–Rhys factor is 38. That makes the band 0.38 eV wide at half its height in the cold, and 0.56 eV at 300 K. The two states' parabolas cross 0.77 eV up, which is the classical barrier to capture without light. Any error in HSE06's gap passes into these energies. This capture is at the level (0/−1), 2.74 eV above the valence-band top and 0.87 eV below the conduction-band bottom. That isn't among the levels above, since the state at a charge of 0 misses being stable by 0.35 eV where it comes nearest. In that state, with one unpaired electron and 47% of the atoms' spin on one Al and two Se, it has 4 Se at 2.40 to 2.58 Å, where Be had 4 Se at 2.25 Å, and lies 0.5 Å off the site. Stiff modes rule the phonons' mean energy, so the Huang–Rhys factor is a lower bound. In our tests in GaN, this method's emission peaks were 0.15 to 0.9 eV too low.", "These further numbers aren't settled. At a charge of 0 the search for a trapped electron found one that is bound by 0.28 eV, but only 21% of it lies on its leading atom. The distortion that traps the electron costs 1.00 eV, so that its light would peak at 2.33 eV.", "With the Fermi level less than 1.53 eV above the valence-band top its energy is below zero, so it would form until it had pushed the Fermi level back.", "Only the nearest neighbours are listed, so longer bonds may be left out. HSE06 often makes so wide a gap too narrow, by a few tenths of an eV or, in the widest, by over 2 eV, so levels may lie further from one edge or both than is given, and one just inside the true gap may be missed. The edges' error also passes into the formation energies of charged states, and of those with a shallow or localised carrier."]}, "run_times": {"this_property": ["Our DFT code, r²SCAN single point (8 atoms, 75 k-points): 7 s on 4 vCPUs (AMD EPYC).", "Our DFT code, HSE06 single point with band energies (8 atoms, 32 k-points, bands at 1 k-point): 26 s on 16 vCPUs (AMD EPYC).", "Our DFT code, r²SCAN single point with band energies (8 atoms, 147 k-points, bands at 4 k-points): 8 s on 4 vCPUs (AMD EPYC).", "Our DFT code, r²SCAN DFPT Γ-point phonons, permittivity and Born charges with their ground state (8 atoms, 75 k-points, further k-points of its own for the field's response): 17 s on 16 vCPUs (AMD EPYC).", "pydefect, finite-size charge corrections, 15 runs: 2 to 3 s each on 4 vCPUs, summing to 32 s.", "Its runs, timed or not, include those on the perfect crystal, and any on an element, but not those behind its hull of competing phases."]}}